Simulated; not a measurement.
{"formula": "AgTeS", "space_group": "P1", "property": "orbital make-up of the electronic states", "method": {"name": "r²SCAN+rVV10, with Löwdin's projections of the states", "program": "our DFT code", "known_error": "In our tests on 61 crystals, our DFT code and VASP agreed within 0.05 eV on a centre and 1 point on a share nine times in ten, but another choice of orbitals often changes a share by 10 to 60% of itself, and typically moves a centre by 0.1 eV, or by 0.3 for an early metal's d and 0.7 for a metal's p."}, "notes": ["Our DFT code projects the states on free atoms' orbitals, made orthogonal by Löwdin's method, and our own script averages over energy, so counts and shares are approximate.", "A shell's centre is the mean energy of the middle 80% of its filled states, over all its element's atoms, and its marks are the means around their 10% and 90% points. Its count includes its share of the bonds, so a formally empty shell has one too.", "Energies are from the valence-band top, and states are counted down to −12 eV, or −17 for Te 5s, Te 5p and S 3p. A shell may have gaps between its marks, so its centre is a mean and needn't be a level. Weight in a distant band can pull a mark far out, and the centre too.", "The shares of the highest filled and the lowest empty state are means over any states that are degenerate with them. Those within 0.3 eV can differ, since a flatter band nearby can outweigh that state.", "The rest of the states lies in shells that aren't named, such as most elements' outer s, or in no orbital, as between the atoms. Most metals' empty p shells aren't projected on, so their neighbours' counts and shares take in part of that weight.", "These states are calculated without spin–orbit coupling, which would split Te 5p.", "The remaining notes are on the crystal's structure and ground state.", "r²SCAN+rVV10 puts Cu's and Ag's filled d levels too high, so such a compound's gap is typically 0.6 to 1.1 eV too narrow, and can close."], "caution": "The crystal's structure or ground state is in some doubt; see the notes after the results.", "values": {"filled_shells": {"Ag 4d": {"electrons_per_atom": 9.9, "centre_eV": -4.11, "lower_mark_eV": -5.2, "upper_mark_eV": -2.7}, "Te 5s": {"electrons_per_atom": 1.9, "centre_eV": -11.56, "lower_mark_eV": -14.7, "upper_mark_eV": -5.8}, "Te 5p": {"electrons_per_atom": 3.9, "centre_eV": -3.67, "lower_mark_eV": -7.6, "upper_mark_eV": -0.8}, "S 3p": {"electrons_per_atom": 4.6, "centre_eV": -3.62, "lower_mark_eV": -6.5, "upper_mark_eV": -1.0}}, "shares_within_0.3_eV_of_the_valence_band_top_percent": {"S 3p": 41, "Te 5p": 38, "Ag 4d": 16, "Te 5s": 2, "the rest": 4}, "shares_within_0.3_eV_of_the_conduction_band_bottom_percent": {"Te 5p": 52, "S 3p": 27, "Te 5s": 4, "Ag 4d": 2, "the rest": 15}, "shares_of_the_highest_filled_state_percent": {"S 3p": 42, "Te 5p": 39, "Ag 4d": 14, "Te 5s": 2, "the rest": 3}, "shares_of_the_lowest_empty_state_percent": {"Te 5p": 54, "S 3p": 23, "Te 5s": 5, "Ag 4d": 2, "the rest": 17}}, "structure": {"cell": {"a": 4.841, "b": 5.374, "c": 6.514, "alpha": 83.49, "beta": 72.12, "gamma": 63.93}, "sites": [["Ag", "1a", 0, 0, 0], ["Ag", "1a", 0.344, 0.3621, 0.2244], ["Te", "1a", 0.0507, 0.4879, 0.8605], ["Te", "1a", 0.7117, 0.6742, 0.5048], ["S", "1a", 0.4895, 0.8399, 0.1662], ["S", "1a", 0.6002, 0.2688, 0.559]], "relaxed_in": "r²SCAN+rVV10", "starting_structure": "a calculated one from the Alexandria database"}, "ground_state": {"method": "r²SCAN+rVV10", "program": "our DFT code", "energy_above_hull_meV_per_atom": 98, "magnetic_order": "none"}, "notes_on_the_results": {"notes": ["The remaining notes are on the crystal's structure and ground state.", "Started from a learned potential's guess instead, DFT relaxes the crystal into another form, with space group P1 and 23.85 Å³ per atom, which is 41 meV per atom lower, and which the energy above the hull doesn't count."]}, "run_times": {"this_property": ["Our DFT code, r²SCAN+rVV10 single point with density of states (6 atoms, 210 k-points, 1,404-point k-mesh for the density of states): 38 s on 16 vCPUs (AMD EPYC)."]}}